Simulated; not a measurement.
{"formula": "BaCu(SeO4)2", "space_group": "P-1", "property": "Bader charges", "method": {"name": "r²SCAN+U (U = 3 eV on Cu), with Bader's analysis of the density", "program": "our DFT code", "known_error": "In our tests on over 100 crystals, our DFT code's and VASP's mean charges of an element differed by 0.01 e in the median, and by about 0.3 e at most, in perchlorates, where our DFT code's match a calculation with all the electrons."}, "notes": ["Sites are numbered by element in the order of the structure's list, and are given only where an element's atoms differ by 0.05 e or more.", "A Bader charge is not an oxidation state: in a salt it's usually smaller, and in an alloy it also counts how the atoms share the space.", "Our own script averages the atoms' charges, and gives any maximum of the density on a bond between two like atoms of a non-metal or metalloid to those atoms.", "The remaining notes are on the crystal's structure and ground state.", "In our tests on ten oxides and oxychlorides of divalent Cu, the gap in r²SCAN with a U missed measured ones by 0.4 eV on average, and was from 1.0 too narrow to 0.4 too wide.", "r²SCAN+U can choose the wrong magnetic order, or give one to a crystal that really has none.", "With a U, an order of the d orbitals can distort a crystal far more than it really does."], "caution": "The crystal's structure or ground state is in some doubt; see the notes after the results.", "structure": {"cell": {"a": 4.937, "b": 5.008, "c": 8.048, "alpha": 88.13, "beta": 72.35, "gamma": 61.76}, "sites": [["Ba", "1a", 0, 0, 0], ["Cu", "1g", 0, 0.5, 0.5], ["Se", "2i", 0.4988, 0.7442, 0.277], ["O", "2i", 0.1421, 0.7522, 0.3376], ["O", "2i", 0.2258, 0.5429, 0.656], ["O", "2i", 0.3658, 0.3285, 0.9401], ["O", "2i", 0.4645, 0.0757, 0.3245]], "relaxed_in": "r²SCAN+U (U = 3 eV on Cu)", "starting_structure": "a calculated one from the Alexandria database"}, "values": {"mean_charges_e": {"Ba": 1.71, "Cu": 1.37, "Se": 2.93, "O": -1.12}, "charges_of_unlike_sites_e": {"O1": -1.1, "O2": -1.1, "O3": -1.17, "O4": -1.1}, "mean_basin_volumes_Å3": {"Ba": 24.3, "Cu": 9.1, "Se": 8.2, "O": 14.5}}, "ground_state": {"method": "r²SCAN+U", "program": "our DFT code", "energy_above_hull_meV_per_atom": 37, "magnetic_order": "ferromagnetic", "kind_of_order_is_decided_in_this_method": false}, "notes_on_the_results": {"notes": ["The remaining notes are on the crystal's structure and ground state.", "The crystal's relaxation began in space group R-3 with 12 atoms in the primitive cell, and didn't keep that symmetry.", "The magnetic order is undecided, since the lowest states are too close to rank with confidence.", "The gap depends on the order: in r²SCAN+U and on the same k-points, another state, with opposed spins and no net moment, has a gap that is 0.12 eV wider."]}, "run_times": {"this_property": ["Our DFT code, r²SCAN+U single point with Bader charges (12 atoms, 256 k-points, spin-polarised): 40 s on 16 vCPUs (AMD EPYC)."]}}